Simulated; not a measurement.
{"formula": "CaLaSi3", "space_group": "Cmcm", "property": "electric field gradients and quadrupole couplings", "method": {"name": "r²SCAN", "program": "dft", "known_error": "In our tests on 74 crystals, 83 quadrupole couplings of various elements lay typically 10% from the measured ones, and within 25% four times in five, though small ones can be far off."}, "notes": ["The gradients are for atoms at rest. Vzz is the tensor's principal value of largest size. A coupling is the size of eQVzz/h, for the isotope's tabulated quadrupole moment Q (Stone, IAEA, INDC(NDS)-0833, 2021). A site's number counts its element's sites in the structure's order."], "caution": "Some of these results are doubtful; see the notes after them.", "values": {"sites": {"Ca": {"Vzz_1e21_V_per_m2": -0.26, "asymmetry": 0.09, "isotope": "43Ca", "quadrupole_coupling_size_MHz": 0.26, "highest_NQR_line_MHz": 0.056}, "La": {"Vzz_1e21_V_per_m2": -2.58, "asymmetry": 0.71, "Vzz_axis": "along c", "isotope": "139La", "quadrupole_coupling_size_MHz": 12.8, "highest_NQR_line_MHz": 2.6}, "Si1": {"Vzz_1e21_V_per_m2": -3.13, "asymmetry": 0.46}, "Si2": {"Vzz_1e21_V_per_m2": -2.79, "asymmetry": 0.18}, "Si3": {"Vzz_1e21_V_per_m2": -3.53, "asymmetry": 0.39}}}, "structure": {"cell": {"a": 4.526, "b": 24.969, "c": 3.964}, "sites": [["Ca", "4c", 0, 0.2025, 0.25], ["La", "4c", 0, 0.9292, 0.25], ["Si", "4c", 0, 0.3259, 0.25], ["Si", "4c", 0, 0.5241, 0.25], ["Si", "4c", 0, 0.6195, 0.25]], "relaxed_in": "r²SCAN", "starting_structure": "a calculated one from the Alexandria database"}, "ground_state": {"method": "r²SCAN", "program": "dft", "energy_above_hull_meV_per_atom": 13, "magnetic_order": "none"}, "notes_on_the_results": {"notes": ["At Ca, Si1, Si2 and Si3, a coarser mesh of k-points may change the gradient by up to a quarter, or by 0.04 × 10²¹ V/m² where it is small."]}, "run_times": {"this_property": ["r²SCAN single point with electric field gradients, 2 runs (10 atoms): 11 s (880 k-points) and 17 s (1,760 k-points) on 16 vCPUs (AMD EPYC)."]}}